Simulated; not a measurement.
{"formula": "SnSb7", "space_group": "Pm", "property": "electric field gradients and quadrupole couplings", "method": {"name": "r²SCAN+rVV10", "program": "dft", "known_error": "In our tests on 74 crystals, 83 quadrupole couplings of various elements lay typically 10% from the measured ones, and within 25% four times in five, though small ones can be far off."}, "notes": ["The gradients are for atoms at rest. Vzz is the tensor's principal value of largest size. A coupling is the size of eQVzz/h, for the isotope's tabulated quadrupole moment Q (Stone, IAEA, INDC(NDS)-0833, 2021). A site's number counts its element's sites in the structure's order.", "Spin–orbit coupling is left out, which can move the gradients at and beside Sn and Sb. In our tests it moved some heavy elements' by next to nothing, and Bi's in Bi₂Se₃ by over half."], "caution": "Some of these results are doubtful; see the notes after them.", "values": {"sites": {"Sn": {"Vzz_1e21_V_per_m2": 5.06, "asymmetry": 0.08}, "Sb1": {"Vzz_1e21_V_per_m2": -3.63, "asymmetry": 0.13, "Vzz_axis": "at 50° to its shortest bond (to Sb)", "isotope": "121Sb", "quadrupole_coupling_size_MHz": 47.7, "highest_NQR_line_MHz": 14.3}, "Sb2": {"Vzz_1e21_V_per_m2": -4.06, "asymmetry": 0.06, "Vzz_axis": "at 64° to its shortest bond (to Sb)", "isotope": "121Sb", "quadrupole_coupling_size_MHz": 53.4, "highest_NQR_line_MHz": 16.0}, "Sb3": {"Vzz_1e21_V_per_m2": -10.5, "asymmetry": 0.49, "Vzz_axis": "towards a neighbouring Sn", "isotope": "121Sb", "quadrupole_coupling_size_MHz": 138, "highest_NQR_line_MHz": 39.6}, "Sb4": {"Vzz_1e21_V_per_m2": -5.89, "asymmetry": 0.37, "Vzz_axis": "at 44° to its shortest bond (to Sb)", "isotope": "121Sb", "quadrupole_coupling_size_MHz": 77.4, "highest_NQR_line_MHz": 22.6}, "Sb5": {"Vzz_1e21_V_per_m2": -4.87, "asymmetry": 0.0, "Vzz_axis": "at 59° to its shortest bond (to Sb)", "isotope": "121Sb", "quadrupole_coupling_size_MHz": 64.0, "highest_NQR_line_MHz": 19.2}, "Sb6": {"Vzz_1e21_V_per_m2": 12.2, "asymmetry": 0.43, "Vzz_axis": "towards a neighbouring Sb", "isotope": "121Sb", "quadrupole_coupling_size_MHz": 160, "highest_NQR_line_MHz": 46.3}, "Sb7": {"Vzz_1e21_V_per_m2": -3.77, "asymmetry": 0.95, "Vzz_axis": "at 82° to its shortest bond (to Sb)", "isotope": "121Sb", "quadrupole_coupling_size_MHz": 49.5, "highest_NQR_line_MHz": 13.2}}}, "structure": {"cell": {"a": 6.232, "b": 4.284, "c": 9.166, "beta": 95.04}, "sites": [["Sn", "1a", 0, 0, 0], ["Sb", "1a", 0.0121, 0, 0.4996], ["Sb", "1a", 0.4788, 0, 0.5311], ["Sb", "1a", 0.4802, 0, 0.0343], ["Sb", "1b", 0.5153, 0.5, 0.7461], ["Sb", "1b", 0.5165, 0.5, 0.2471], ["Sb", "1b", 0.9772, 0.5, 0.7852], ["Sb", "1b", 0.984, 0.5, 0.2808]], "relaxed_in": "r²SCAN+rVV10", "starting_structure": "a guess, made by putting other elements into another crystal's structure, and relaxing or resizing it with learned potentials"}, "ground_state": {"method": "r²SCAN+rVV10", "program": "dft", "energy_above_hull_meV_per_atom": 7, "magnetic_order": "none"}, "notes_on_the_results": {"notes": ["By Löwdin's projections, Sb3's p orbital along the axis of Vzz holds 1.15 electrons, and the two across it 1.04 each on average; Sb4's p orbital along the axis of Vzz holds 1.11 electrons, and the two across it 1.02 each on average; Sb6's p orbital along the axis of Vzz holds 1.02 electrons, and the two across it 1.14 each on average. These counts move charge from anions to cations, so they compare only between sites with like neighbours, and to about 0.03 electron. In our tests an imbalance of under 0.2 electron followed the gradient poorly.", "At Sn, a coarser mesh of k-points may change the gradient by up to a quarter, or by 0.04 × 10²¹ V/m² where it is small.", "Where the asymmetry is near 1, Vzz's sign and axis say little."]}, "run_times": {"this_property": ["r²SCAN+rVV10 single point with electric field gradients, 2 runs (8 atoms): 29 s (800 k-points) and 47 s (1,664 k-points) on 16 vCPUs (AMD EPYC).", "r²SCAN+rVV10 single point (8 atoms, 400 k-points): 24 s on 16 vCPUs (AMD EPYC).", "Together these used 27 vCPU-minutes."]}}